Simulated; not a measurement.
{"formula": "LaHfF7", "space_group": "P2_1", "property": "Pockels effect", "method": {"name": "r²SCAN perturbation theory for χ⁽²⁾, the Raman tensors, the Born charges and the vibrations at Γ, in a clamped cell at 0 K and at low optical frequency", "program": "The DFT code, with our own scripts for combining those by Veithen, Gonze and Ghosez's formula", "known_error": "In our tests on ten bulk crystals with gaps over 1.5 eV in r²SCAN, a main entry was typically 16% from the measured one and 0.6 to 1.3 times it, but three or four times off against films of AlN and GaN, and other entries were rougher."}, "notes": ["r is in Voigt's notation, with x along a, y along b and z normal to both. Symmetry gives the entries that aren't listed, and all change sign in the inverted crystal.", "Each largest value is over all polarisations of the light and directions of the field. The field's sense, which isn't given, is the one that makes r positive, and its parts' signs follow that.", "A field E changes the refractive index n by −n³rE/2.", "A direction in square brackets is a lattice vector's.", "The electrons' and the ions' parts are given for the six largest entries only.", "The values leave out spin–orbit coupling.", "The remaining notes are on the crystal's structure and ground state.", "The gap of a halide in r²SCAN is typically 25 to 35% too narrow, by our tests."], "caution": "Some of these results are doubtful; see the notes after them.", "values": {"largest_r_pm_per_V": 0.49, "largest_n3r_pm_per_V": 1.58, "largest_n3r_over_the_permittivity_along_the_field_pm_per_V": 0.2, "of_the_largest_r": {"light_polarised": "at θ = 42° from z and φ = 44° from x", "field": "at θ = 70° from z and φ = 79° from x", "electrons_part_pm_per_V": 0.04, "ions_part_pm_per_V": 0.45, "clamped_permittivity_along_the_field": 7.88, "vibrations_that_give_most": [{"frequency_cm-1": 170, "part_pm_per_V": 0.32, "kinetic_energy": "85% on F"}, {"frequency_cm-1": 186, "part_pm_per_V": 0.25, "kinetic_energy": "78% on F and 22% on La"}]}, "of_the_largest_n3r_over_the_permittivity": {"light_polarised": "along [111]", "field": "at θ = 62° from z and φ = 74° from x", "refractive_index": 1.48, "r_pm_per_V": 0.48, "electrons_part_pm_per_V": 0.04, "ions_part_pm_per_V": 0.45, "clamped_permittivity_along_the_field": 7.74, "vibrations_that_give_most": [{"frequency_cm-1": 170, "part_pm_per_V": 0.29, "kinetic_energy": "85% on F"}]}, "r_pm_per_V": {"r22": -0.35, "r32": -0.33, "r52": -0.23, "r43": -0.21, "r61": -0.15, "r12": -0.13, "r63": -0.04, "r41": -0.03}, "electrons_parts_pm_per_V": {"r22": 0.14, "r32": -0.02, "r52": -0.04, "r43": -0.02, "r61": -0.05, "r12": -0.05}, "ions_parts_pm_per_V": {"r22": -0.49, "r32": -0.31, "r52": -0.19, "r43": -0.19, "r61": -0.1, "r12": -0.08}, "refractive_indices_for_light_polarised": {"at θ = 82° from z and φ = 0° from x": 1.476, "along b": 1.477, "at θ = 8° from z and φ = 180° from x": 1.485}}, "structure": {"cell": {"a": 6.344, "b": 5.887, "c": 8.525, "beta": 102.42}, "sites": [["La", "2a", 0.159, 0, 0.1879], ["Hf", "2a", 0.3097, 0.0101, 0.7233], ["F", "2a", 0.0704, 0.7851, 0.7126], ["F", "2a", 0.063, 0.6757, 0.0294], ["F", "2a", 0.1035, 0.2719, 0.7071], ["F", "2a", 0.2638, 0.0006, 0.4841], ["F", "2a", 0.3539, 0.0195, 0.9629], ["F", "2a", 0.4584, 0.7428, 0.2702], ["F", "2a", 0.459, 0.2719, 0.257]], "relaxed_in": "r²SCAN", "starting_structure": "a calculated one from the Materials Project"}, "ground_state": {"method": "r²SCAN", "program": "dft", "energy_above_hull_meV_per_atom": 27, "magnetic_order": "none"}, "notes_on_the_results": {"notes": ["The electrons' response keeps r²SCAN's own gap, which is about 7.4 eV on its k-mesh, though a mesh can miss the band edges. The cell is clamped, as above its acoustic resonances, so the part that a piezoelectric strain adds is left out.", "With the force constants stiffer by an assumed error of 0.06 eV/Å², the largest r would be about 0.46 pm/V. With them as much softer, it could change far more.", "The product n³r is largest for about the same light and field as r.", "With the force constants stiffer by an assumed error of 0.06 eV/Å², the r in the largest n³r over the permittivity would be about 0.45 pm/V. With them as much softer, it could change far more."]}, "run_times": {"this_property": ["r²SCAN DFPT Raman tensors and χ⁽²⁾ with their ground state (18 atoms, 18 k-points, further k-points of its own for the field's response): 90 s on 16 vCPUs (Intel Xeon).", "r²SCAN DFPT Γ-point phonons, permittivity and Born charges with their ground state (18 atoms, 36 k-points, further k-points of its own for the field's response): 44 s on 16 vCPUs (AMD EPYC).", "Together these used 36 vCPU-minutes."]}}